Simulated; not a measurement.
{"formula": "TiMn4Pt15", "space_group": "P4/mmm", "property": "electric field gradients and quadrupole couplings", "method": {"name": "r²SCAN", "program": "dft", "known_error": "These runs use the DFT code's usual PAW data, as the ground state did."}, "notes": ["The gradients are for atoms at rest. Vzz is the tensor's principal value of largest size. A coupling is the size of eQVzz/h, for the isotope's tabulated quadrupole moment Q (Stone, IAEA, INDC(NDS)-0833, 2021). A site's number counts its element's sites in the structure's order.", "Spin–orbit coupling is left out, which can move the gradients at and beside Pt. In our tests it moved some heavy elements' by next to nothing, and Bi's in Bi₂Se₃ by over half.", "The gradients are those of the magnetic state, whose order, uneven filling of the orbitals or slight distortion can give a site a gradient or an asymmetry that the structure's symmetry forbids. Where it makes a site's atoms differ, the largest is given. An NQR line leaves out the hyperfine field of that order, which would split it.", "The remaining notes are on the crystal's structure and ground state.", "r²SCAN can give a metal moments that are too large, or that the real one lacks, and can choose the wrong order."], "caution": "Some of these results are doubtful; see the notes after them.", "structure": {"cell": {"a": 3.912, "c": 19.556}, "sites": [["Ti", "1a", 0, 0, 0], ["Mn", "2g", 0, 0, 0.2016], ["Mn", "2g", 0, 0, 0.4002], ["Pt", "1c", 0.5, 0.5, 0], ["Pt", "2e", 0, 0.5, 0.5], ["Pt", "2h", 0.5, 0.5, 0.1996], ["Pt", "2h", 0.5, 0.5, 0.4001], ["Pt", "4i", 0, 0.5, 0.0985], ["Pt", "4i", 0, 0.5, 0.3003]], "relaxed_in": "r²SCAN", "starting_structure": "a guess, made by putting other elements into another crystal's structure, and relaxing or resizing it with learned potentials"}, "values": {"sites": {"Ti": {"Vzz_1e21_V_per_m2": -0.39, "asymmetry": 0.0, "isotope": "49Ti", "quadrupole_coupling_size_MHz": 2.33, "highest_NQR_line_MHz": 0.499}, "Mn1": {"Vzz_1e21_V_per_m2": 0.25, "asymmetry": 0.0, "isotope": "55Mn", "quadrupole_coupling_size_MHz": 2.0, "highest_NQR_line_MHz": 0.6}, "Mn2": {"Vzz_1e21_V_per_m2": null}, "Pt1": {"Vzz_1e21_V_per_m2": -8.66, "asymmetry": 0.0, "Vzz_axis": "along c"}, "Pt2": {"Vzz_1e21_V_per_m2": -2.29, "asymmetry": 0.14, "Vzz_axis": "at right angles to c"}, "Pt3": {"Vzz_1e21_V_per_m2": -2.45, "asymmetry": 0.0, "Vzz_axis": "along c"}, "Pt4": {"Vzz_1e21_V_per_m2": -2.2, "asymmetry": 0.0, "Vzz_axis": "along c"}, "Pt5": {"Vzz_1e21_V_per_m2": -5.31, "asymmetry": 0.19, "Vzz_axis": "at right angles to c"}, "Pt6": {"Vzz_1e21_V_per_m2": -2.96, "asymmetry": 0.07, "Vzz_axis": "at right angles to c"}}}, "ground_state": {"method": "r²SCAN", "program": "dft", "energy_above_hull_meV_per_atom": 2, "magnetic_order": "ferromagnetic", "kind_of_order_is_decided_in_this_method": false}, "notes_on_the_results": {"notes": ["In 10²¹ V/m², Vzz comes out as under 0.005 in size at Mn2. That isn't given as a value, since it changes much with the k-points.", "At Pt4, a coarser mesh of k-points changes the gradient by 6%.", "By Löwdin's projections in the DFT code, Pt1's d orbitals hold 8.94 electrons, and dxy + dx²−y² − (dxz + dyz)/2 − dz² is +0.02, with z along the axis of Vzz; Pt5's d orbitals hold 8.97 electrons, and dxy + dx²−y² − (dxz + dyz)/2 − dz² is +0.06, with z along the axis of Vzz; Pt6's d orbitals hold 9.01 electrons, and dxy + dx²−y² − (dxz + dyz)/2 − dz² is +0.09, with z along the axis of Vzz. These counts move charge from anions to cations, so they compare only between sites with like neighbours, and to about 0.03 electron. A positive imbalance makes Vzz more positive, but uneven p orbitals, which aren't counted, often outweigh it.", "The gradient at Pt1, Pt2, Pt3, Pt4, Pt5 and Pt6 is what is left of large parts that cancel.", "At Ti and Mn1, a coarser mesh of k-points may change the gradient by up to a quarter, or by 0.04 × 10²¹ V/m² where it is small.", "We haven't compared a gradient at Pt1, Pt2, Pt3, Pt4, Pt5 and Pt6 with measurement, so the known error doesn't cover it.", "The remaining notes are on the crystal's structure and ground state.", "The magnetic order is undecided, since the lowest states are too close to rank with confidence."]}, "run_times": {"this_property": ["r²SCAN single point with electric field gradients (20 atoms, 676 k-points, spin-polarised): 4.1 min on 16 vCPUs (Intel Xeon).", "r²SCAN single point with electric field gradients on a coarser k-mesh as a check (20 atoms, 324 k-points, spin-polarised): 88 s on 16 vCPUs (Intel Xeon).", "r²SCAN single point (20 atoms, 784 k-points, spin-polarised): 2.1 min on 16 vCPUs (AMD EPYC).", "Together these used 2.0 vCPU-hours."]}}